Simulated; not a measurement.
{"formula": "BaF3", "space_group": "Pmmn", "property": "relaxed structure and formation energy", "method": {"name": "r²SCAN", "program": "dft", "known_error": "On oxides and halides in our tests, it missed measured formation enthalpies by 0.07 eV per atom and volumes by 1% on average. Its competing phases and elements may have used any of our builds. Put on one zero, their energies agreed within 0.13 meV per atom in nine of ten, but about one magnetic run in fifty ended in another state."}, "notes": ["The hull is built from a list of measured and predicted phases of these elements, in the same method. Most of those were relaxed by a learned potential and then loosely by DFT, which in a few left the potential's cell as it was.", "A label such as F1 counts that element's sites, in the structure's order.", "The formation energy is relative to bcc Ba and F₂ molecules.", "Its gap is called direct or indirect in the zone of the magnetic cell, which is twice as large as the crystal's primitive cell and folds its bands.", "Where the moments lie on non-metals, the gap in r²SCAN can be far narrower than a hybrid functional's.", "r²SCAN can choose the wrong magnetic order, or give one to a crystal that really has none."], "values": {"formation_energy_eV_per_atom": -3.137, "energy_above_hull_meV_per_atom": 13, "cohesive_energy_eV_per_atom": 4.31, "band_gap_eV": 1.88, "gap_is_direct": false, "least_direct_gap_eV": 1.99, "density_g_per_cm3": 4.84, "volume_Å3_per_atom": 16.68, "magnetic_order": "antiferromagnetic", "kind_of_order_is_decided_in_this_method": true, "net_moment_μB_per_formula_unit": 0.0, "dimensions_of_bonding": 3, "is_polar": false, "nearest_neighbours_Å": {"F–F": 1.93, "Ba–F": 2.61}, "neighbours": {"Ba": "10 F at 2.61 to 2.83 Å", "F1": "4 Ba (2 at 2.61 and 2 at 2.75 Å)", "F2": "1 F at 1.93 Å and 3 Ba (2 at 2.78 and 1 at 2.83 Å)"}, "lowest_mixture_of_other_formulas": [{"formula": "BaF2", "space_group": "Fm-3m", "share_of_atoms": 0.75, "formation_energy_eV_per_atom": -4.183, "structure_is_from": "the Materials Project"}, {"formula": "F2", "space_group": "C2/c", "share_of_atoms": 0.25, "formation_energy_eV_per_atom": -0.048, "structure_is_from": "the Materials Project"}], "energy_above_that_mixture_meV_per_atom": 13}, "structure": {"origin_choice": 2, "cell": {"a": 4.476, "b": 4.6, "c": 6.48}, "sites": [["Ba", "2a", 0.25, 0.25, 0.219], ["F", "2b", 0.25, 0.75, 0.0276], ["F", "4e", 0.25, 0.0398, 0.6299]], "relaxed_in": "r²SCAN", "before_relaxation": {"source": "a calculated one from the Alexandria database", "space_group": "Pmmn", "origin_choice": 2, "cell": {"a": 4.524, "b": 4.756, "c": 6.494}, "sites": [["Ba", "2a", 0.25, 0.25, 0.2177], ["F", "2b", 0.25, 0.75, 0.0294], ["F", "4e", 0.25, 0.0428, 0.6331]]}}, "notes_on_the_results": {"notes": ["DFT reaches this structure both by itself and after a learned potential has taken the relaxation's first steps. No distortion of lower symmetry was looked for, except any that an order of spins or orbitals brings, so the crystal may be unstable against one.", "Through its 10 F, Ba shares faces with 2 Ba, edges with 8 Ba, and corners with 2 Ba.", "Another structure of this formula, one from the Materials Project in space group I4/mmm, lies 79 meV per atom above the crystal."]}, "run_times": {"relaxation_and_ground_state": ["The learned potential PET-MAD, first guess at the structure, which DFT may not use (8 atoms): 14 s on 4 vCPUs (AMD EPYC).", "r²SCAN single point, 51 runs: from 7 s (8 atoms, 72 k-points, spin-polarised) to 28 s (8 atoms, 294 k-points, spin-polarised) on 4 vCPUs (AMD EPYC), summing to 12 min.", "r²SCAN single point, 20 runs (spin-polarised): from 7 s (16 atoms, 96 k-points, light settings) to 19 s (16 atoms, 144 k-points) on 16 vCPUs (AMD EPYC), summing to 3.5 min.", "r²SCAN relaxation, 15 runs: from 7 s (16 atoms, 36 k-points, spin-polarised, 2 steps) to 39 s (8 atoms, 640 k-points, spin-polarised, 9 steps) on 16 vCPUs (AMD EPYC), summing to 4.1 min.", "r²SCAN relaxation, 4 runs (8 atoms, spin-polarised): from 9 s (72 k-points, 2 steps) to 13 s (72 k-points, 4 steps) on 4 vCPUs (AMD EPYC), summing to 45 s.", "r²SCAN single point, 3 runs (16 atoms, spin-polarised): from 10 s (96 k-points, light settings) to 36 s (144 k-points) on 16 vCPUs (AMD EPYC), summing to 81 s.", "r²SCAN relaxation, 2 runs (16 atoms, 36 k-points, spin-polarised): 25 s (2 steps) and 1.8 min (9 steps) on 16 vCPUs (AMD EPYC).", "r²SCAN single point with band energies, 2 runs (16 atoms, 150 k-points, spin-polarised): 14 s (bands at 11 k-points) and 27 s (bands at 97 k-points) on 16 vCPUs (AMD EPYC).", "Together these used 4.0 vCPU-hours."]}}